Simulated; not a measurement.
{"formula": "BaSrGeSe4", "space_group": "P2_1/m", "property": "phonon spectrum", "method": {"name": "harmonic phonons by finite displacements in r²SCAN+rVV10", "program": "Our DFT code for the forces and phonopy 4.13 for the interpolation, with our own scripts for the force constants and sums", "known_error": "In our tests of r²SCAN, 11 of 136 crystals with a measured structure had an imaginary mode, and in 7 crystals whose lowest mode was at 20i to 73i cm⁻¹, VASP's lay within 9 cm⁻¹ of it."}, "notes": ["The force constants are from frozen waves at 8 distinct wavevectors, on a superlattice that is at least 14 Å across.", "The LO–TO splitting is from Born charges and ε∞ found by perturbation theory in our DFT code with r²SCAN.", "The optical frequencies at Γ are without the shift of the longitudinal modes.", "The zone's boundary is listed only where a wave doubles the cell.", "The dispersion's lines are in the reciprocal axes of the conventional cell, and run from Γ up to the wave that doubles the primitive cell. A point with * is interpolated, which is least sure for the lowest branches, and can make a real mode imaginary. At ζ = 0 the longitudinal modes have their shift for that direction.", "A negative frequency is an imaginary one.", "Wavevectors q are in the reciprocal axes of the conventional cell.", "The remaining notes are on the crystal's structure and ground state.", "The gap in r²SCAN+rVV10 is typically 20 to 30% too narrow, by our tests."], "caution": "Some of these results are doubtful; see the notes after them.", "structure": {"cell": {"a": 7.034, "b": 7.031, "c": 8.797, "beta": 108.08}, "sites": [["Ba", "2e", 0.235, 0.25, 0.4325], ["Sr", "2e", 0.2676, 0.25, 0.9435], ["Ge", "2e", 0.7165, 0.25, 0.8067], ["Se", "2e", 0.903, 0.25, 0.0779], ["Se", "2e", 0.9062, 0.25, 0.6276], ["Se", "4f", 0.496, 0.5088, 0.7519]], "relaxed_in": "r²SCAN+rVV10", "starting_structure": "a calculated one from the Alexandria database"}, "values": {"has_imaginary_modes": true, "most_imaginary_frequency_cm-1": -31, "most_imaginary_at": "Γ", "highest_frequency_cm-1": 313, "optical_frequencies_at_gamma_cm-1": [-31, 32, 49, 56, 58, 64, 67, 68, 68, 73, 76, 81, 86, 92, 96, 100, 103, 105, 109, 113, 115, 118, 120, 124, 125, 127, 130, 150, 152, 164, 167, 220, 220, 280, 282, 283, 284, 295, 298], "highest_longitudinal_frequency_at_gamma_cm-1": 313, "frequencies_at_zone_boundary_cm-1": {"q = (0, 0, 1/2)": [-27, 36, 38, 40, 41, 43, 55, 59, 60, 64, 68, 68, 74, 76, 80, 84, 93, 96, 97, 102, 109, 112, 115, 117, 118, 118, 124, 124, 128, 131, 153, 156, 165, 169, 220, 221, 283, 283, 283, 285, 295, 312], "q = (1/2, 0, 0)": [-25, 4, 44, 45, 51, 51, 53, 57, 62, 65, 66, 67, 70, 78, 82, 82, 91, 92, 97, 98, 102, 103, 105, 115, 120, 122, 123, 132, 142, 148, 148, 150, 163, 171, 221, 222, 280, 283, 284, 285, 299, 305], "q = (1/2, 0, 1/2)": [-24, 26, 27, 34, 37, 48, 48, 55, 62, 67, 68, 73, 74, 76, 82, 82, 93, 95, 97, 102, 109, 110, 111, 115, 117, 118, 119, 130, 140, 143, 149, 152, 164, 165, 220, 221, 281, 284, 284, 289, 299, 300], "q = (0, 1/2, 0)": [33, 33, 40, 40, 45, 45, 55, 55, 67, 67, 68, 68, 79, 79, 84, 84, 98, 98, 102, 102, 112, 112, 118, 118, 124, 124, 132, 132, 138, 138, 148, 148, 151, 151, 217, 217, 280, 280, 287, 287, 297, 297], "q = (1/2, 1/2, 0)": [36, 36, 41, 41, 48, 48, 59, 59, 70, 70, 71, 71, 76, 76, 82, 82, 86, 86, 102, 102, 111, 111, 122, 122, 125, 125, 136, 136, 142, 142, 146, 146, 151, 151, 217, 217, 281, 281, 291, 291, 293, 293], "q = (0, 1/2, 1/2)": [37, 37, 44, 44, 49, 49, 56, 56, 62, 62, 68, 68, 78, 78, 89, 89, 98, 98, 103, 103, 113, 113, 120, 120, 125, 125, 128, 128, 138, 138, 146, 146, 150, 150, 217, 217, 279, 279, 287, 287, 300, 300], "q = (1/2, 1/2, 1/2)": [38, 38, 44, 44, 49, 49, 55, 55, 64, 64, 69, 69, 78, 78, 85, 85, 93, 93, 101, 101, 110, 110, 121, 121, 126, 126, 138, 138, 142, 142, 143, 143, 148, 148, 216, 216, 285, 285, 289, 289, 292, 292]}, "dispersion_cm-1": {"(ζ, 0, 0)": {"ζ = 0": [-31, 0, 0, 0, 32, 49, 56, 58, 64, 67, 68, 73, 73, 75, 81, 86, 92, 96, 100, 103, 105, 110, 115, 117, 118, 121, 124, 125, 130, 140, 150, 156, 164, 176, 220, 224, 280, 283, 283, 284, 295, 309], "ζ = 1/4*": [-29, 9, 31, 36, 38, 51, 54, 56, 57, 66, 67, 68, 74, 76, 81, 88, 91, 92, 100, 101, 104, 105, 110, 115, 119, 121, 123, 131, 135, 145, 146, 155, 164, 174, 220, 223, 280, 283, 284, 285, 297, 307], "ζ = 1/2": [-25, 4, 44, 45, 51, 51, 53, 57, 62, 65, 66, 67, 70, 78, 82, 82, 91, 92, 97, 98, 102, 103, 105, 115, 120, 122, 123, 132, 142, 148, 148, 150, 163, 171, 221, 222, 280, 283, 284, 285, 299, 305]}, "(0, ζ, 0)": {"ζ = 0": [0, 0, 0, 28, 32, 49, 58, 61, 66, 67, 68, 69, 73, 75, 81, 86, 92, 96, 100, 103, 105, 109, 113, 115, 120, 124, 125, 127, 130, 138, 150, 152, 164, 167, 220, 220, 280, 282, 284, 295, 295, 298], "ζ = 1/4*": [14, 23, 32, 38, 41, 48, 57, 61, 63, 66, 68, 70, 76, 77, 80, 86, 97, 99, 100, 105, 107, 109, 111, 119, 122, 125, 128, 129, 131, 139, 148, 150, 160, 162, 218, 219, 279, 281, 286, 292, 296, 297], "ζ = 1/2": [33, 33, 40, 40, 45, 45, 55, 55, 67, 67, 68, 68, 79, 79, 84, 84, 98, 98, 102, 102, 112, 112, 118, 118, 124, 124, 132, 132, 138, 138, 148, 148, 151, 151, 217, 217, 280, 280, 287, 287, 297, 297]}, "(0, 0, ζ)": {"ζ = 0": [-31, 0, 0, 0, 32, 49, 56, 58, 64, 67, 68, 69, 73, 75, 81, 87, 92, 96, 100, 103, 105, 112, 115, 118, 120, 124, 125, 126, 130, 134, 150, 155, 164, 172, 220, 220, 280, 283, 284, 289, 295, 312], "ζ = 1/4*": [-29, 19, 22, 36, 37, 51, 54, 56, 62, 64, 64, 70, 73, 78, 80, 87, 93, 93, 99, 104, 107, 111, 116, 118, 122, 122, 123, 124, 128, 130, 152, 155, 164, 170, 220, 221, 281, 283, 284, 288, 295, 312], "ζ = 1/2": [-27, 36, 38, 40, 41, 43, 55, 59, 60, 64, 68, 68, 74, 76, 80, 84, 93, 96, 97, 102, 109, 112, 115, 117, 118, 118, 124, 124, 128, 131, 153, 156, 165, 169, 220, 221, 283, 283, 283, 285, 295, 312]}}, "density_of_states": {"bin_width_cm-1": 20, "percent_of_modes": [1, 6, 12, 14, 11, 13, 13, 9, 2, 0, 4, 1, 0, 1, 12, 1], "percent_imaginary": 0.9}, "mean_frequency_cm-1": null, "zero_point_energy_meV_per_atom": null, "vibrational_entropy_J_per_K_mol_atoms": null, "isochoric_heat_capacity_J_per_K_mol_atoms": null}, "ground_state": {"method": "r²SCAN+rVV10", "program": "our DFT code", "energy_above_hull_meV_per_atom": 0, "magnetic_order": "none"}, "notes_on_the_results": {"notes": ["There are imaginary modes at 4 of the 8 wavevectors that were calculated. The lowest calculated mode is 31i cm⁻¹ at Γ. It has 74% of its kinetic energy on Se and 20% on Sr, and moves the atoms mostly along b. Se moves furthest. So the crystal would distort at 0 K, unless zero-point motion prevents it. Heat can make such a structure stable, which harmonic phonons can't show.", "The sums over the modes don't count as values, since they need every mode to be real. With every imaginary mode, which is 0.9% of all, taken as a real one of the same size, the sums over the zone give a mean frequency of 127 cm⁻¹, a zero-point energy of 23.6 meV per atom, and at 298 K an entropy of 42.8 and a heat capacity of 23.9 J/(K·mol of atoms). The lowest gap in the spectrum runs from 176 to 216 cm⁻¹."]}, "run_times": {"this_property": ["Our DFT code, r²SCAN+rVV10 single point, 110 runs: from 16 s (14 atoms, 96 k-points) to 56 s (28 atoms, 48 k-points) on 16 vCPUs, summing to 65 min.", "Our DFT code, r²SCAN DFPT permittivity and Born charges with their ground state (14 atoms, 36 k-points, 120-point k-mesh for the density and further k-points of its own for the field's response): 2.0 min on 16 vCPUs (AMD EPYC).", "phonopy, phonon spectrum and thermal properties from given force constants (14 atoms): 3 s on 4 vCPUs (AMD EPYC).", "phonopy, phonon density of states from given force constants (14 atoms): 2 s on 4 vCPUs (AMD EPYC).", "phonopy, phonon dispersion from given force constants (14 atoms): 1 s on 4 vCPUs (AMD EPYC).", "Together these used 18 vCPU-hours."]}}